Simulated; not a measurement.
{"formula": "Fe2O(BO3)", "space_group": "Pc", "property": "Bader charges", "method": {"name": "r²SCAN+U (U = 2.5 eV on Fe), with Bader's analysis of the density", "program": "our DFT code", "known_error": "In our tests on over 100 crystals, our DFT code's and VASP's mean charges of an element differed by 0.01 e in the median, and by about 0.3 e at most, in perchlorates, where our DFT code's match a calculation with all the electrons."}, "notes": ["Sites are numbered by element in the order of the structure's list, and are given only where an element's atoms differ by 0.05 e or more.", "A Bader charge is not an oxidation state: in a salt it's usually smaller, and in an alloy it also counts how the atoms share the space.", "Our own script averages the atoms' charges, and gives any maximum of the density on a bond between two like atoms of a non-metal or metalloid to those atoms.", "The remaining notes are on the crystal's structure and ground state.", "In our tests on oxides, the gap in r²SCAN with a U missed measured ones by 0.5 eV on average, and was about as often too wide as too narrow.", "r²SCAN+U can choose the wrong magnetic order, or give one to a crystal that really has none."], "values": {"mean_charges_e": {"Fe": 1.73, "B": 2.41, "O": -1.47}, "charges_of_unlike_sites_e": {"Fe1": 1.96, "Fe2": 1.49, "Fe3": 1.49, "Fe4": 1.52, "Fe5": 1.93, "Fe6": 1.52, "Fe7": 1.97, "Fe8": 1.93, "O1": -1.54, "O2": -1.51, "O3": -1.32, "O4": -1.54, "O5": -1.29, "O6": -1.54, "O7": -1.51, "O8": -1.52, "O9": -1.27, "O10": -1.53, "O11": -1.52, "O12": -1.51, "O13": -1.54, "O14": -1.51, "O15": -1.53, "O16": -1.28}, "mean_basin_volumes_Å3": {"Fe": 8.6, "B": 1.6, "O": 12.7}}, "structure": {"cell": {"a": 6.367, "b": 9.382, "c": 9.298, "beta": 90.06}, "sites": [["Fe", "2a", 0, 0.0503, 0], ["Fe", "2a", 0.0035, 0.3192, 0.4789], ["Fe", "2a", 0.251, 0.1857, 0.7249], ["Fe", "2a", 0.253, 0.4445, 0.2031], ["Fe", "2a", 0.4988, 0.3143, 0.4864], ["Fe", "2a", 0.5009, 0.0593, 0.9992], ["Fe", "2a", 0.7492, 0.4462, 0.2043], ["Fe", "2a", 0.7513, 0.1809, 0.7162], ["B", "2a", 0.2458, 0.1269, 0.2662], ["B", "2a", 0.5178, 0.3721, 0.9384], ["B", "2a", 0.7569, 0.1282, 0.264], ["B", "2a", 0.9858, 0.373, 0.9369], ["O", "2a", 0.2349, 0.0023, 0.3471], ["O", "2a", 0.2334, 0.1202, 0.1198], ["O", "2a", 0.2663, 0.3683, 0.6104], ["O", "2a", 0.2685, 0.2575, 0.3334], ["O", "2a", 0.5154, 0.1303, 0.5881], ["O", "2a", 0.5179, 0.2424, 0.8678], ["O", "2a", 0.5175, 0.3754, 0.0846], ["O", "2a", 0.5205, 0.5003, 0.3624], ["O", "2a", 0.7382, 0.3678, 0.6189], ["O", "2a", 0.7379, 0.2581, 0.3327], ["O", "2a", 0.7652, 0.0016, 0.3421], ["O", "2a", 0.768, 0.1215, 0.1183], ["O", "2a", 0.9846, 0.4969, 0.8544], ["O", "2a", 0.985, 0.3841, 0.083], ["O", "2a", 0.9856, 0.2413, 0.8705], ["O", "2a", 0.9882, 0.133, 0.5877]], "relaxed_in": "r²SCAN+U (U = 2.5 eV on Fe)", "starting_structure": "a calculated one from the Materials Project"}, "ground_state": {"method": "r²SCAN+U", "program": "our DFT code", "energy_above_hull_meV_per_atom": 0, "magnetic_order": "ferrimagnetic"}, "notes_on_the_results": {"notes": ["The remaining notes are on the crystal's structure and ground state.", "Its opposed Fe moments are equal, as in an antiferromagnet, and it counts as ferrimagnetic only because no symmetry relates their sites."]}, "run_times": {"this_property": ["Our DFT code, r²SCAN+U single point with Bader charges (56 atoms, 64 k-points, spin-polarised): 8.5 min on 16 vCPUs (Intel Xeon)."]}}